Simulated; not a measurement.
{"formula": "Mo3Ga", "space_group": "Pm-3n", "property": "shifts of the vibrations at Γ with pressure", "method": {"name": "harmonic modes at Γ, from force constants by perturbation theory in r²SCAN, in cells with 2% less and more volume, with the shape and atoms relaxed", "program": "The DFT code, with our own scripts for the modes and their slopes", "known_error": "In our only test on a metal, Sb, the slope was nearly twice the measured one, while in 14 insulators without moments, half of 62 measured slopes, all under 10 cm⁻¹ per GPa, were met within 0.4."}, "notes": ["A Grüneisen parameter is −d ln ν/d ln V, and a slope is that times the frequency over the bulk modulus, both at zero pressure and 0 K.", "In our tests, two codes' Grüneisen parameters differed by up to 0.15 for lines above 170 cm⁻¹, and mostly by up to 0.4 for those from 90 to 150, and none under 90 was compared. For a line near 90 cm⁻¹ that pressure softens fast, they were −5.9 and −4.4.", "In our tests on 20 non-magnetic metals in r²SCAN, 1.5 times the k-points along each axis changed the highest line's Grüneisen parameter by 3% or less in 18, and by 10 and 14% in the other two.", "The k-points can move a metal's low modes far: in our tests a denser mesh raised one by half in one metal, and made a large imaginary one real in another."], "caution": "Some of these results are doubtful; see the notes after them.", "values": {"highest_mode_slope_cm-1_per_GPa": 3.3, "highest_mode_gruneisen_parameter": 2.92, "least_gruneisen_parameter_of_modes_from_50_cm-1": 1.4, "modes": [{"frequency_cm-1": 142, "symmetry": "T2u", "allowed_in": "neither Raman nor infrared", "gruneisen_parameter": 2.3, "slope_cm-1_per_GPa": 1.3, "kinetic_energy_and_motion": "Mo 50%, Ga 50%"}, {"frequency_cm-1": 154, "symmetry": "T1u", "allowed_in": "infrared", "gruneisen_parameter": 1.4, "slope_cm-1_per_GPa": 0.9, "kinetic_energy_and_motion": "Mo 90%"}, {"frequency_cm-1": 195, "symmetry": "T1g", "allowed_in": "neither Raman nor infrared", "gruneisen_parameter": 1.48, "slope_cm-1_per_GPa": 1.2, "kinetic_energy_and_motion": "Mo 100%"}, {"frequency_cm-1": 201, "symmetry": "T2g", "allowed_in": "Raman", "gruneisen_parameter": 1.89, "slope_cm-1_per_GPa": 1.6, "kinetic_energy_and_motion": "Mo 100%"}, {"frequency_cm-1": 229, "symmetry": "T1u", "allowed_in": "infrared", "gruneisen_parameter": 1.81, "slope_cm-1_per_GPa": 1.7, "kinetic_energy_and_motion": "Ga 70%, Mo 30%"}, {"frequency_cm-1": 252, "symmetry": "T2u", "allowed_in": "neither Raman nor infrared", "gruneisen_parameter": 2.07, "slope_cm-1_per_GPa": 2.1, "kinetic_energy_and_motion": "Ga 50%, Mo 50%"}, {"frequency_cm-1": 265, "symmetry": "A2g", "allowed_in": "neither Raman nor infrared", "gruneisen_parameter": 3.04, "slope_cm-1_per_GPa": 3.3, "kinetic_energy_and_motion": "Mo 100%"}, {"frequency_cm-1": 275, "symmetry": "Eg", "allowed_in": "Raman", "gruneisen_parameter": 2.92, "slope_cm-1_per_GPa": 3.3, "kinetic_energy_and_motion": "Mo 100%"}], "bulk_modulus_GPa": 242}, "structure": {"cell": {"a": 4.939}, "sites": [["Mo", "6c", 0.25, 0, 0.5], ["Ga", "2a", 0, 0, 0]], "relaxed_in": "r²SCAN", "starting_structure": "a measured one from the Crystallography Open Database"}, "ground_state": {"method": "r²SCAN", "program": "dft", "energy_above_hull_meV_per_atom": 0, "magnetic_order": "none"}, "notes_on_the_results": {"notes": ["If it's really a metal, free electrons largely hide the infrared lines.", "A separate calculation of its harmonic spectrum, by frozen waves, found no imaginary mode at its own wavevectors."]}, "run_times": {"this_property": ["r²SCAN relaxation in a fixed cell, 3 runs (8 atoms, 686 k-points, 1 step): 8 to 9 s each on 4 vCPUs (AMD EPYC), summing to 26 s.", "r²SCAN DFPT Γ-point phonons with their ground state, 3 runs (8 atoms, 686 k-points): 98 s to 2.4 min each on 16 vCPUs (AMD EPYC), summing to 6.1 min.", "Together these used 1.7 vCPU-hours."]}}